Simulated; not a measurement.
{"formula": "CaBi2HfO6", "space_group": "R3", "property": "effective masses", "method": {"name": "r²SCAN without spin–orbit coupling or phonons, as the bare bands' conductivity masses, averaged over each edge's carriers at 300 K", "program": "The DFT code and BoltzTraP2 26.3.1"}, "notes": ["A carrier's mass is the harmonic mean over directions.", "The distance to the next band is the least at one k-point, among the states within 0.1 eV of the edge.", "Spin–orbit coupling on its heavy atoms can change the masses markedly.", "Coordinates of k are in the reciprocal axes of the conventional cell.", "The remaining notes are on the crystal's structure and ground state.", "With spin–orbit coupling a gap in r²SCAN is usually too narrow, so it needn't be nearer the real one than the gap without."], "caution": "Some of these results are doubtful; see the notes after them.", "values": {"electron_mass_mₑ": 0.86, "electron_masses_by_direction_mₑ": {"in the ab plane": 0.97, "along c": 0.71}, "electron_density_of_states_mass_mₑ": 2.0, "effective_density_of_conduction_states_at_300_K_per_cm3": 6.9e+19, "conduction_bottom_at": "zone-boundary point k = (0, 0.5, 1)", "distance_to_the_next_conduction_band_eV": 0.63, "hole_mass_mₑ": 8.6, "hole_masses_by_direction_mₑ": {"in the ab plane": 7.9, "along c": 10}, "hole_density_of_states_mass_mₑ": 19, "effective_density_of_valence_states_at_300_K_per_cm3": 2e+21, "valence_top_at": "near k = (0.33, 0, 1.48)", "distance_to_the_next_valence_band_eV": 0.02}, "structure": {"cell": {"a": 5.913, "c": 14.847}, "sites": [["Ca", "3a", 0, 0, 0], ["Bi", "3a", 0, 0, 0.2172], ["Bi", "3a", 0, 0, 0.7148], ["Hf", "3a", 0, 0, 0.5053], ["O", "9b", 0.0123, 0.4195, 0.78], ["O", "9b", 0.0284, 0.7519, 0.6079]], "relaxed_in": "r²SCAN", "starting_structure": "a calculated one from the Alexandria database"}, "ground_state": {"method": "r²SCAN", "program": "dft", "energy_above_hull_meV_per_atom": 54, "magnetic_order": "none"}, "notes_on_the_results": {"notes": ["The remaining notes are on the crystal's structure and ground state.", "Without spin–orbit coupling, a wide gap in r²SCAN of an oxide of Bi is typically within about 10% of the measured edge of absorption."], "on_the_method": {"known_error": "We have no test on bands as narrow as its holes', whose masses depend strongly on the functional, and whose real carriers often hop as small polarons."}}, "run_times": {"this_property": ["r²SCAN single point with band energies, 2 runs (10 atoms, 4×4×4 k-mesh): 7 s (bands at 1 k-point) and 15 s (bands at 60 k-points) on 4 vCPUs (AMD EPYC).", "r²SCAN single point with band energies, 4 runs (10 atoms, 4×4×4 k-mesh): from 10 s (bands at 269 k-points) to 19 s (bands at 320 k-points) on 16 vCPUs (AMD EPYC), summing to 51 s.", "BoltzTraP2, band interpolation and Boltzmann transport (10 atoms, 3 bands, 566 irreducible k-points): 10 s on 4 vCPUs (AMD EPYC).", "Together these used 16 vCPU-minutes."]}}